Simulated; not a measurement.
{"formula": "Sr2PdPtN2", "space_group": "Pmmm", "property": "optical response and colour of a metal", "method": {"name": "r²SCAN", "program": "dft", "known_error": "In our tests on 21 metals, its reflectance near 633 nm missed the measured one by 4 percentage points in the median, but by 19 to 28 in copper, TiN and AuAl₂, and in an earlier test by 38 in VN."}, "notes": ["The spectrum is that of independent particles, without local fields or spin–orbit coupling. The free electrons' damping isn't calculated, but taken as 0.1 eV. The transitions between bands are smeared by 0.1 eV, and their lifetimes, which would smooth peaks and dips, are left out.", "A reflectance is a flat surface's at normal incidence, and the colour is that of its mirror reflection in daylight. They and ε are means over polarisations. The film is free-standing and has that mean ε, and the sunlight is AM1.5G. The sphere is far smaller than the wavelength, and a value for a range is a mean over photon energy. The dip is the lowest clear local minimum from 390 to 750 nm, and its place is only rough.", "The lowest plasmon is taken as the first energy at which ε₁ rises through zero with an ε₂ under 2, or under 5 if that zero is sharp. The strongest peak of energy loss can lie far higher. Over 8 eV ε₁ often grazes zero, so the plasmon can be many eV wide, and another zero could have counted. Its energy hasn't been tested against measurement."], "structure": {"cell": {"a": 3.795, "b": 3.908, "c": 7.606}, "sites": [["Sr", "2q", 0, 0, 0.2452], ["Pd", "1f", 0.5, 0.5, 0], ["Pt", "1h", 0.5, 0.5, 0.5], ["N", "1b", 0.5, 0, 0], ["N", "1g", 0, 0.5, 0.5]], "relaxed_in": "r²SCAN", "starting_structure": "a calculated one from the Open Quantum Materials Database"}, "values": {"unscreened_plasma_energy_of_free_electrons_eV": 4.42, "least_unscreened_plasma_energy_over_polarisations_eV": 0.76, "polarisation_of_plasmon_and_onset": "along a", "lowest_plasmon_eV": 12.2, "interband_onset_eV": null, "reflectance_percent": {"450 nm": 24, "550 nm": 27, "633 nm": 34, "650 nm": 38}, "permittivity_at_633_nm": {"ε1": 1.3, "ε2": 3.3}, "dip_in_reflectance": {"wavelength_nm": 460, "reflectance_percent": 24}, "interband_ε2": {"0.5 eV": 22, "0.75 eV": 15, "1 eV": 4.3, "1.25 eV": 2.7, "1.5 eV": 2.8, "2 eV": 3.1, "3 eV": 4.9, "5 eV": 4.1}, "colour_CIELAB": {"L*": 59, "a*": 5, "b*": 4, "C*": 7}, "sunlight_absorbed_by_an_opaque_piece_percent": 52, "daylight_through_a_10_nm_film_percent": 67, "width_of_hyperbolic_range_eV": 1.04, "absorption_of_a_small_sphere_in_water_um2_per_um3": {"400 to 700 nm": 24, "700 to 1350 nm": 11}, "mean_interband_ε2_from_800_to_2500_nm": 8.6}, "ground_state": {"method": "r²SCAN", "program": "dft", "energy_above_hull_meV_per_atom": 25, "magnetic_order": "none"}, "notes_on_the_results": {"notes": ["The free electrons' plasma energy is 4.42 eV (5.9 along a, 4.8 along b and 0.8 along c). The plasmon is given for light polarised along a, where the crystal conducts best. That polarisation's ε₁ first rises through zero at 2.49 eV, but with an ε₂ of 4.3 that is too damped to count as a plasmon. With such a loss a zero counts only if its width is under a fifth of its energy, and this one's width is 1.03 eV. The lowest zero that is sharp, or has little loss, is the plasmon at 12.20 eV.", "Up to 8 eV, the mean ε₂ of the transitions between bands has a local peak of 8.6 at 4.0 eV. For light polarised along a, the ε₂ of the transitions between bands is already over 1 at 0.3 eV, the lowest energy that is looked at, so no onset is given. A clear window, in which it stays under 1 just above the plasmon, is looked for only where the plasmon lies under 5 eV.", "At 633 nm, by axis, ε is −3.4 + 3.5i along a, −0.16 + 2.7i along b and 7.6 + 3.6i along c. Depending on the polarisation, it reflects 54% along a, 24% along b and 25% along c, a contrast of 30 points.", "Between 0.5 and 5 eV, a small sphere of it in water absorbs with its most prominent peak at 1.89 eV, where its cross-section for each volume is 33 μm² per μm³ and ε is −4.3 + 3.4i for the polarisation that absorbs most. By 5 eV that cross-section has risen further, to 61. The sphere's plasmon needs ε₁ near −3.5 and a small ε₂.", "From 0.90 eV to 1.94 eV the crystal is hyperbolic: ε₁ is negative for one polarisation and positive for another, and in both larger in size than ε₂. The loss matters least at 1.24 eV, where ε is −22 + 4.8i along a, −11 + 3.6i along b and 7.5 + 2.8i along c. Its lower end is set by the positive ε₁, and just beyond it ε is 5.2 + 5.3i along c. Its upper end is set by the negative ε₁, and just beyond it ε is −3.5 + 3.5i along a. The next widest such range is from 0.30 to 0.74 eV."]}, "run_times": {"this_property": ["r²SCAN single point with independent-particle optics (6 atoms, 512 k-points, 88 bands, k·p interpolation between the k-points): 36 s on 4 vCPUs (AMD EPYC)."]}}